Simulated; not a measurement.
{"property": "hyperfine couplings of a paramagnetic defect, as ESR and ENDOR would see them", "host": "3C-SiC", "formula": "SiC", "defect": "C on a site of Si next to N on a site of C", "symbol": "C_Si–N_C", "charge": 0, "spin_S": "1/2", "method": "Every coupling is calculated by DFT, and not measured, in the plane-wave PAW program VASP 6.6.1 (a patched build), with the tensors as in Szász, Hornos, Marsman and Gali (Phys. Rev. B 88, 075202). Each is under its method's name: the screened hybrid HSE06; DD-PBE0, an unscreened hybrid with a share of 1/ε∞ = 0.153 of exact exchange (with ε∞ from r²SCAN in our DFT code); the meta-GGA r²SCAN; or the GGA PBEsol. With less exact exchange a trapped carrier tends to spread further. The cell has 216 sites, on r²SCAN's lattice from our DFT code, with the Γ point alone, a cutoff of 400 eV and the PAW files C, N and Si_GW. The starting structure and the spin came from an earlier search over sites, shapes and spins, in r²SCAN and HSE06 in our DFT code. HSE06 relaxed it at that spin, aiming at forces under 0.05 eV/Å. Each method was then made self-consistent at that one structure and spin, from HSE06's orbitals. The contact term includes VASP's perturbative term for the core's polarisation at C and N, which VASP finds with a GGA's potential in every method. It leaves out the frozen core's polarisation at Si. The calculation is scalar-relativistic, with no spin–orbit coupling, and so has no g shift and no orbital term. It has no vibrations either. Nuclear spins, moments and abundances are from EasySpin's table, after Stone (IAEA INDC(NDS)-0658 and 0650).", "lab_check": "For nuclei other than transition-metal guests' own, the method passed its check against 73 measured couplings of 45 centres: HSE06's median error in a coupling's size was 7%, with 65 within 30%. DD-PBE0's was 7%, r²SCAN's 10% and PBEsol's 19%. HSE06's median error in 16 measured quadrupole couplings' sizes was 8%, and 58 of 71 centres had the point group of their source's model. Signs weren't checked, and many of the measured values were read from abstracts or from others' tables. Another 8 measured centres have no finished calculation.", "known_error": "In tests in HSE06 on a few centres, the largest coupling of the atom with the most spin changed by up to 7% in a cell twice as large (5 centres, in SiC, AlN, Si₃N₄ and HfO₂), by up to 3% with a higher cutoff and finer grids (9 centres), and by under 1% when relaxed further (10). In the first two of those tests, weaker couplings changed by up to 11% and 6%. All of those were at the Γ point. For five more centres in smaller cells of InGaZnO₄, In₂O₃ and ZnO, three of them at a mean-value point, the higher cutoff and finer grids changed none by over 4%. In narrower gaps the spin reaches further, and the errors are larger: for Se⁺ in Si, in PBEsol, 512 sites on a mesh changed the nearest Si's coupling by about 20%, and a weaker one by over a factor of two. Each PAW file was tested on a few small radicals or free ions, against all-electron X2C in PySCF in the same functional, with the coupling's operator by our own code. Each isotope below has VASP's error in a for the worst test with s-like spin, and for the worst with pure p or d spin, whose a comes from polarisation alone, where there was such a test. Those errors are percentages of the all-electron HSE06 value, and a positive one lies on the side away from zero. With p or d spin, much of r²SCAN's and PBEsol's difference from HSE06 in a is this error in the core's treatment, so b and the atoms' spins compare the functionals more fairly. The field gradients weren't tested in that way. Quadrupole couplings of B, Zn, Ga, Ge and In may be somewhat off. Searching 61 defects again, with three times the random moves, found a lower state at 7 of their 183 stable charges (4%).", "definitions": "Couplings are for H = S·A·I, with the state's whole spin S, and include the sign of the isotope's magnetic moment. The isotropic part a is the contact term. The axial part b is half of the dipolar principal value of largest size, so an axial tensor has a + 2b along its axis and a − b across it. At g = 2, 28.0 MHz splits a line by 1 mT. Vzz is the electric field gradient's principal value of largest size, and η is |Vxx − Vyy|/|Vzz|. In the methods other than HSE06, b and Vzz are from the principal values whose axes lie nearest to HSE06's. An atom's spin is the net spin, in electrons, of all the space that is nearer to it than to any other atom, so a vacancy's is shared among its neighbours. The parts by angular momentum are those within its PAW sphere, which misses much of a diffuse orbital and can take in some of a neighbour's. Places are in Å from the defect's middle. They and the axes are in the Cartesian frame of the primitive cell below. A small v is a vacancy.", "notes": ["No mesh was run in this host to show the one k-point's error. In most centres in 4H-SiC a mesh moves some shell's coupling by over a tenth in PBEsol, so some here are probably as rough."], "structure_in_HSE06": {"in_words": "One C lies 0.55 Å from a 4-fold site of Si, with 3 C at 1.56 Å. One N lies on a 4-fold site of C, with 3 Si at 1.77 Å. Those two atoms are 2.72 Å apart.", "atoms_as_element_x_y_z_spin": ["C -0.78 -0.78 -0.79 0.44", "N 0.78 0.78 0.79 0.02", "C -1.48 -1.48 0.43 0.01", "C -1.48 0.43 -1.48 0.01", "C 0.43 -1.48 -1.48 0.01", "Si 1.72 1.72 -0.40 0.01", "Si -0.40 1.72 1.72 0.01", "Si 1.72 -0.40 1.72 0.01"]}, "spin_on_all_atoms_by_element": {"HSE06": {"C": 0.59, "N": 0.02, "Si": 0.4}, "DD-PBE0": {"C": 0.55, "N": 0.01, "Si": 0.44}, "r²SCAN": {"C": 0.57, "N": 0.01, "Si": 0.41}, "PBEsol": {"C": 0.45, "N": 0.01, "Si": 0.53}}, "isotopes": {"¹³C": {"I": "1/2", "γ/2π_MHz/T": 10.708, "natural_abundance_percent": 1.07, "tests_on_radicals": {"with s-like spin": {"all_electron_a_in_HSE06_MHz": 288, "VASP's_error_percent": {"HSE06": 1, "r²SCAN": 9, "PBEsol": 5}}, "with pure p spin": {"all_electron_a_in_HSE06_MHz": 83.2, "VASP's_error_percent": {"HSE06": 5, "r²SCAN": 40, "PBEsol": 19}}, "VASP's_error_in_b_in_HSE06_percent": 3}}, "¹⁴N": {"I": "1", "γ/2π_MHz/T": 3.078, "Q_barn": 0.02044, "natural_abundance_percent": 99.632, "tests_on_radicals": {"with s-like spin": {"all_electron_a_in_HSE06_MHz": 127, "VASP's_error_percent": {"HSE06": 2, "r²SCAN": 13, "PBEsol": 5}}, "with pure p spin": {"all_electron_a_in_HSE06_MHz": 26.2, "VASP's_error_percent": {"HSE06": 6, "r²SCAN": 67, "PBEsol": 22}}, "VASP's_error_in_b_in_HSE06_percent": 3}}, "²⁹Si": {"I": "1/2", "γ/2π_MHz/T": -8.465, "natural_abundance_percent": 4.6832, "tests_on_radicals": {"with s-like spin": {"all_electron_a_in_HSE06_MHz": -416, "VASP's_error_percent": {"HSE06": 1, "r²SCAN": -5, "PBEsol": 2}}, "with pure p spin": {"all_electron_a_in_HSE06_MHz": -145, "VASP's_error_percent": {"HSE06": 3, "r²SCAN": -15, "PBEsol": 8}}, "VASP's_error_in_b_in_HSE06_percent": -1}}}, "about_the_shells": "No symmetry was imposed on the runs. The approximate point group has those of the crystal's operations that keep the nearby atoms within 0.07 Å (0.2 Å in a flexible network, if its bonds match), and the main spins and their couplings within 15%, in HSE06 or on a mesh if one was run. Spins and tensors are averaged over it, since the supercell and its k-point often have less symmetry than the defect. Where they split like nuclei by more than that, the group found is too low. A shell is the nuclei of one element that lie about as far from the defect's middle and whose principal values match within about 5% of the largest, by symmetry or by chance. Its values are their mean, and its place, neighbours and axis are those of one of them. Only the defect's own atoms, those with the most spin and the most strongly coupled are given, and none that lies nearly as close to the defect's image in the next cell. The values are for one frozen structure, whose spin can be gathered on fewer atoms than ESR finds. A real centre that hops or tunnels between like distortions shows their average, and one on another of the host's sites may differ.", "approximate_point_group": "C3v", "shells": [{"nucleus": "¹³C", "count": 1, "role": "the defect's own and the one with the most spin in HSE06", "place_Å": "-0.78 -0.78 -0.79", "neighbours": "3 C at 1.56 Å", "spin_on_each_atom": {"HSE06": 0.44, "DD-PBE0": 0.381, "r²SCAN": 0.431, "PBEsol": 0.221}, "spin_in_its_sphere_in_HSE06": {"s": 0.02, "p": 0.252}, "isotropic_a_MHz": {"DD-PBE0": 63.8, "r²SCAN": 124}, "core's_part_of_a_in_HSE06_MHz": -56.0, "axial_b_MHz": {"HSE06": 46.4, "DD-PBE0": 40.6, "r²SCAN": 47.8}, "principal_values_in_HSE06_MHz": [172, 33.1, 33.1], "axis_of_b_in_HSE06": "0.58 0.58 0.58"}, {"nucleus": "¹⁴N", "count": 1, "role": "the defect's own", "place_Å": "0.78 0.78 0.79", "from_the_nearest_atom_with_the_most_spin_Å": 2.72, "neighbours": "3 Si at 1.77 Å", "spin_on_each_atom": {"HSE06": 0.015, "DD-PBE0": 0.014, "r²SCAN": 0.015, "PBEsol": 0.011}, "spin_in_its_sphere_in_HSE06": {"s": 0.005, "p": 0.006}, "isotropic_a_MHz": {"r²SCAN": 15.6}, "core's_part_of_a_in_HSE06_MHz": -0.12, "axial_b_MHz": {"HSE06": 0.55, "DD-PBE0": 0.47, "r²SCAN": 0.58, "PBEsol": 0.28}, "principal_values_in_HSE06_MHz": [16.6, 14.9, 14.9], "axis_of_b_in_HSE06": "0.58 0.58 0.58", "quadrupole_coupling_eQVzz/h_MHz": {"HSE06": -2.5, "DD-PBE0": -2.45, "r²SCAN": -2.46, "PBEsol": -2.19}, "η_in_HSE06": 0.0}, {"nucleus": "²⁹Si", "count": 3, "place_Å": "-2.65 -2.65 -0.51", "from_the_nearest_atom_with_the_most_spin_Å": 2.66, "neighbours": "4 C at 1.87 to 1.91 Å", "spin_on_each_atom": {"HSE06": 0.032, "DD-PBE0": 0.03, "r²SCAN": 0.028, "PBEsol": 0.023}, "spin_in_its_sphere_in_HSE06": {"s": 0.005, "p": 0.006, "d": 0.006}, "isotropic_a_MHz": {"DD-PBE0": -40.3, "r²SCAN": -45.9}, "axial_b_MHz": {"HSE06": -2.99, "DD-PBE0": -2.69, "r²SCAN": -2.94, "PBEsol": -1.77}, "principal_values_in_HSE06_MHz": [-52.5, -44.3, -42.8], "axis_of_b_in_HSE06": "0.32 0.32 0.89"}, {"nucleus": "¹³C", "count": 3, "place_Å": "0.61 -3.73 -3.73", "from_the_nearest_atom_with_the_most_spin_Å": 4.39, "neighbours": "4 Si at 1.88 to 1.89 Å", "spin_on_each_atom": {"HSE06": 0.013, "DD-PBE0": 0.012, "r²SCAN": 0.012, "PBEsol": 0.01}, "spin_in_its_sphere_in_HSE06": {"s": 0.004, "p": 0.005}, "isotropic_a_MHz": {"DD-PBE0": 27.5, "r²SCAN": 27.0}, "core's_part_of_a_in_HSE06_MHz": -0.31, "axial_b_MHz": {"HSE06": 0.95, "DD-PBE0": 0.85, "r²SCAN": 0.87, "PBEsol": 0.58}, "principal_values_in_HSE06_MHz": [28.5, 25.7, 25.7], "axis_of_b_in_HSE06": "-0.36 0.66 0.66"}, {"nucleus": "²⁹Si", "count": 6, "place_Å": "1.64 -0.46 -2.60", "from_the_nearest_atom_with_the_most_spin_Å": 3.05, "neighbours": "4 C at 1.87 to 1.94 Å", "spin_on_each_atom": {"HSE06": 0.019, "DD-PBE0": 0.019, "r²SCAN": 0.019, "PBEsol": 0.017}, "spin_in_its_sphere_in_HSE06": {"s": 0.001, "p": 0.005, "d": 0.002}, "isotropic_a_MHz": {"DD-PBE0": -10.8, "r²SCAN": -13.5}, "axial_b_MHz": {"HSE06": -2.03, "DD-PBE0": -1.95, "r²SCAN": -2.06, "PBEsol": -1.55}, "principal_values_in_HSE06_MHz": [-16.6, -10.9, -10.2], "axis_of_b_in_HSE06": "-0.12 -0.59 0.80"}, {"nucleus": "¹³C", "count": 3, "place_Å": "-1.48 0.43 -1.48", "from_the_nearest_atom_with_the_most_spin_Å": 1.56, "neighbours": "1 C at 1.56 Å and 3 Si at 1.91 to 1.94 Å", "spin_on_each_atom": {"HSE06": 0.01, "DD-PBE0": 0.012, "r²SCAN": 0.004, "PBEsol": 0.016}, "spin_in_its_sphere_in_HSE06": {"s": -0.003, "p": -0.009}, "isotropic_a_MHz": {"DD-PBE0": -11.0, "r²SCAN": -12.0}, "core's_part_of_a_in_HSE06_MHz": 1.5, "axial_b_MHz": {"HSE06": 0.94, "DD-PBE0": 0.99, "r²SCAN": 0.65, "PBEsol": 1.15}, "principal_values_in_HSE06_MHz": [-16.5, -15.0, -12.9]}, {"nucleus": "¹³C", "count": 1, "place_Å": "-3.74 -3.74 -3.74", "from_the_nearest_atom_with_the_most_spin_Å": 5.12, "neighbours": "4 Si at 1.88 to 1.89 Å", "spin_on_each_atom": {"HSE06": 0.002, "DD-PBE0": 0.003, "r²SCAN": 0.003, "PBEsol": 0.004}, "spin_in_its_sphere_in_HSE06": {"s": 0.001, "p": 0.001}, "isotropic_a_MHz": {"DD-PBE0": 11.3, "r²SCAN": 10.6}, "core's_part_of_a_in_HSE06_MHz": 0.19, "axial_b_MHz": {"HSE06": 0.12, "DD-PBE0": 0.12, "r²SCAN": 0.11, "PBEsol": 0.13}, "principal_values_in_HSE06_MHz": [9.81, 9.44, 9.44], "axis_of_b_in_HSE06": "0.58 0.58 0.58"}, {"nucleus": "¹³C", "count": 3, "place_Å": "-3.74 0.61 0.61", "from_the_nearest_atom_with_the_most_spin_Å": 3.55, "neighbours": "4 Si at 1.87 to 1.89 Å", "spin_on_each_atom": {"HSE06": 0.001, "DD-PBE0": 0.001, "r²SCAN": 0.001, "PBEsol": 0.002}, "spin_in_its_sphere_in_HSE06": {"s": 0.001}, "isotropic_a_MHz": {"DD-PBE0": 10.9, "r²SCAN": 9.59}, "core's_part_of_a_in_HSE06_MHz": 0.38, "axial_b_MHz": {"HSE06": 0.22, "DD-PBE0": 0.2, "r²SCAN": 0.2, "PBEsol": 0.13}, "principal_values_in_HSE06_MHz": [9.41, 8.78, 8.72], "axis_of_b_in_HSE06": "0.80 -0.42 -0.42"}], "agreement_between_methods": {"about": "Each is against HSE06. The overlap is 1 − Σ|s − s′|/Σ(|s| + |s′|) over all atoms, and is 1 where their spins are the same. The counts and the mean are over the shells above that have a principal value of 5 MHz or more in HSE06, and the mean is of the changes' sizes, in the principal value whose axis lies nearest to that of HSE06's largest.", "DD-PBE0": {"overlap_of_the_atoms'_spins": 0.93, "shells_with_the_same_sign_of_a": "8 of 8", "same_strongest_shell": true, "mean_change_in_the_largest_principal_value_percent": 13}, "r²SCAN": {"overlap_of_the_atoms'_spins": 0.96, "shells_with_the_same_sign_of_a": "8 of 8", "same_strongest_shell": true, "mean_change_in_the_largest_principal_value_percent": 9}, "PBEsol": {"overlap_of_the_atoms'_spins": 0.73, "shells_with_the_same_sign_of_a": "8 of 8", "same_strongest_shell": true, "mean_change_in_the_largest_principal_value_percent": 44}}, "host_crystal": {"space_group": "F-43m", "primitive_cell_Å": ["2.1783 -2.1783 0.0000", "-2.1783 0.0000 -2.1783", "2.1783 2.1783 0.0000"], "supercell_matrix": [[-3, 0, 3], [-3, 0, -3], [-3, -6, -3]], "nearest_image_Å": 13.1}, "run_times": ["a rough start in PBEsol or PBEsol+U, an HSE06 relaxation, and the couplings in HSE06 and then in the three other methods, in VASP (216 atoms): 5,937 s on 16 vCPUs (Intel Xeon)."]}